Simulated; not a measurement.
{"formula": "YSeF", "space_group": "P2_1/m", "property": "point defect", "of": {"defect": "interstitial Se"}, "method": {"name": "r²SCAN supercell at one k-point, searched from several starting structures in PBEsol, relaxed in VASP, given its energies by single points in our DFT code, corrected for its size, and set against HSE06's band edges", "program": "VASP 6.6.1 for the supercells' structures, with our DFT code for their energies, our DFT code for the band edges and the permittivity, and pydefect 0.10.1 for the correction", "known_error": "This sort of defect wasn't checked systematically, but donors' levels deeper than 0.1 eV were 0.4 eV from measured ones on average, and anion vacancies' 0.6 eV; formation energies were 0.5 eV off for Schottky and Frenkel pairs, nearly all in halides, and a like calculation of neutral oxygen vacancies was 0.8 eV off. All those tests but the oxygen vacancies' had VASP's energies for the supercells, and not our DFT code's. The cells weren't relaxed again in our DFT code, which would usually change the energies only slightly."}, "notes": ["Charges from +2 to −2 were calculated, in a supercell of 72 atoms whose images lie 10.0 Å apart. There, at one mean-value k-point, away from Γ, VASP relaxed 22 defect structures with PBEsol, and then, with r²SCAN, the best at each charge that the defect held. A relaxation stops, often at its first step in the second functional, once it is predicted to gain under 4 meV more in the first or 8 meV in the second, and that gain is counted. One that runs out of steps may have up to 50 meV left. The size correction (after Kumagai and Oba) uses a static permittivity of 12.8 to 13.7 by axis.", "Only its likeliest places were calculated, so a lower one may have been missed. Only the nearest neighbours are listed, so longer bonds may be left out. HSE06 often makes so wide a gap too narrow, by a few tenths of an eV or, in the widest, by over 2 eV, so levels may lie further from one edge or both than is given, and one just inside the true gap may be missed. The edges' error also passes into the formation energies of charged states, and of those with a shallow or localised carrier.", "The remaining notes are on the crystal's structure and ground state.", "The gap in r²SCAN is typically 20 to 30% too narrow, by our tests."], "caution": "Some of these results are doubtful; see the notes after them.", "structure": {"cell": {"a": 9.982, "b": 4.086, "c": 13.033, "beta": 104.73}, "sites": [["Y", "2e", 0.0389, 0.25, 0.3799], ["Y", "2e", 0.377, 0.25, 0.8864], ["Y", "2e", 0.5443, 0.25, 0.3726], ["Y", "2e", 0.8831, 0.25, 0.8609], ["Se", "2e", 0.1602, 0.25, 0.9885], ["Se", "2e", 0.3289, 0.25, 0.4819], ["Se", "2e", 0.5868, 0.25, 0.7708], ["Se", "2e", 0.7579, 0.25, 0.2642], ["F", "2e", 0.0859, 0.25, 0.2062], ["F", "2e", 0.5503, 0.25, 0.0444], ["F", "2e", 0.9128, 0.25, 0.6935], ["F", "2e", 1.0189, 0.25, 0.5501]], "relaxed_in": "r²SCAN", "starting_structure": "a calculated one from the Materials Project"}, "values": {"host_band_gap_eV": 3.05, "stable_charges": null, "transition_levels": [{"charges": "+2/+1", "above_valence_band_eV": null, "below_conduction_band_eV": null}, {"charges": "+1/0", "above_valence_band_eV": null, "below_conduction_band_eV": null}, {"charges": "0/-2", "above_valence_band_eV": 1.96, "below_conduction_band_eV": 1.09}], "formation_energy_with_fermi_level_at_valence_band_top_eV": {"+2": 0.7, "+1": null, "0": 1.01, "-2": 4.93}, "formation_energy_with_fermi_level_in_mid_gap_eV": null, "growth_for_these_energies": {"favours_the_defect": "most", "chemical_potentials_from_elements_at_0_K_eV": {"Se": 0.0}, "in_equilibrium_with": ["the phases into which the crystal would decompose, in its place", "elemental Se"]}, "opposite_growth": {"chemical_potentials_from_elements_at_0_K_eV": {"Se": -2.5}, "in_equilibrium_with": ["the phases into which the crystal would decompose, in its place", "solid Y₂Se₃ from the Materials Project", "solid Y₃Se₄ (structure by analogy)"], "adds_to_formation_energy_eV": 2.51}}, "ground_state": {"method": "r²SCAN", "program": "our DFT code", "energy_above_hull_meV_per_atom": 12, "magnetic_order": "none"}, "notes_on_the_results": {"notes": ["Aligned by the mean electrostatic potential, HSE06's valence-band top lies 0.29 eV below r²SCAN's, and its conduction-band bottom 0.19 eV above r²SCAN's, whose gap is 2.58 eV with the supercell's settings. Unless it is said below, a deep level stays put while those edges move, so its depth changes by that edge's shift.", "The formation energies and levels are from single points in our DFT code with r²SCAN, at the same k-point, on the structures that VASP relaxed: the perfect cell's and the defect's at charges of +2, +1, 0, −1 and −2, and also as the trapped hole distorts it. The elements' energies are our DFT code's too, as the chemical potentials are. The structures, the spins, the orbitals that decide which states count and the relaxation that follows a capture are VASP's. So are r²SCAN's own gap and band edges above.", "The level (+1/0) isn't settled: at a charge of +1, its electron might trap itself in so polar a crystal, and no distortion that would trap it was calculated. Whatever that state's energy, the charges +2 and 0 cross 0.16 eV above the valence-band top and 2.90 eV below the conduction-band bottom. The charge of 0 may not be stable at all, since the state at a charge of +1 may lie lower. The level (0/−2) takes more than one electron at once (negative U), and there the charge −1 lies 0.36 eV higher with its hole self-trapped (and its self-interaction taken out).", "At a charge of −2, it has 5 Y at 2.73 to 3.02 Å, 4 F at 3.00 to 3.17 Å and 3 Se at 3.06 to 3.12 Å, and one F atom has moved 1.5 Å away from it. At a charge of 0, it has 1 Se at 2.39 Å and 2 Y at 2.80 to 2.89 Å, and one Se atom has moved 1.3 Å away from it. At a charge of +2, it has 3 Se at 2.45 to 2.69 Å and 1 Y at 2.71 Å.", "These energies put the crystal 12 meV per atom above its competing phases of other formulas, which is within the functional's error, so it is taken as level with them, which narrows the chemical potentials' range or fixes them.", "The following capture's numbers are only for information, and aren't settled, since one of its two states is never stable. At a charge of −1 the defect can capture an electron from the conduction-band bottom, which frees 1.45 eV. The atoms then move, by 3.9 amu^½ Å in mass-weighted distance, and give 0.89 eV to phonons, so the emission peaks at 0.56 eV. Of that relaxation, 0.21 eV is the correction for the cell's size, mostly for the ions' polarisation beyond it. The motion and its forces are only those within the cell. By the forces that set off that motion, the phonons' mean energy is 25 meV, and so the Huang–Rhys factor is 35. That makes the band 0.35 eV wide at half its height in the cold, and 0.52 eV at 300 K. The two states' parabolas cross 0.09 eV up, which is the classical barrier to capture without light. Any error in HSE06's gap passes into these energies. This capture is at the level (−1/−2), 1.60 eV above the valence-band top and 1.45 eV below the conduction-band bottom. That isn't among the levels above, since the state at a charge of −1 misses being stable by 0.36 eV where it comes nearest. In that state the hole traps itself. It is shared by two Se, which close from 3.06 to 2.74 Å and hold 30% and 25% of its orbital.", "At a charge of +2 and 0 at least one starting structure didn't settle, or rearranged the whole cell, and is left out.", "These further numbers aren't settled. A state at a charge of +1 isn't counted, since this method can't put a further, loosely held hole on the same footing as the trapped first one. If it is counted, then by r²SCAN's own states, at +2, +1, 0, −1 and −2, without the trapped one, (+2/+1) lies 0.08 eV above the valence-band top, and (+1/0) lies 0.23 eV above the valence-band top.", "There is only a bound on the energy at a charge of +1, so the levels on either side aren't settled, and nor is the energy in mid-gap.", "These numbers aren't settled, and are only for information. The charges that came out stable are +2, 0 and −2. With the Fermi level at the valence-band top, the formation energy came out at 3.50 eV or less at a charge of +1. A bound isn't a run's energy, but that of the next charge with a weakly bound carrier added. Counted from the valence-band top, the runs put the level (+2/0) at 0.16 eV. In mid-gap the formation energy came out at 1.01 eV.", "With the Fermi level at the valence-band top, the formation energy is 3.33 eV at a charge of −1. By these runs that charge is never stable.", "F₂ is taken as no richer than at 1000 K and 1 bar, and all else is at 0 K. With the Fermi level less than 0.59 eV below the conduction-band bottom its energy is below zero, so it would form until it had pushed the Fermi level back."]}, "run_times": {"this_property": ["Our DFT code, r²SCAN single point (24 atoms, 18 k-points): 19 s on 4 vCPUs (AMD EPYC).", "Our DFT code, HSE06 single point with band energies (24 atoms, 18 k-points, bands at 2 k-points): 4.5 min on 16 vCPUs (AMD EPYC).", "Our DFT code, r²SCAN single point with band energies (24 atoms, 36 k-points, bands at 4 k-points): 11 s on 16 vCPUs (AMD EPYC).", "Our DFT code, r²SCAN DFPT Γ-point phonons, permittivity and Born charges with their ground state (24 atoms, 36 k-points, further k-points of its own for the field's response): 3.0 min on 16 vCPUs (AMD EPYC).", "pydefect, finite-size charge corrections, 27 runs: 2 to 5 s each on 4 vCPUs, summing to 62 s.", "Our DFT code, r²SCAN single point, 7 runs (1 k-point): from 27 s (73 atoms, charged cell) to 67 s (73 atoms, spin-polarised, charged cell) on 4 vCPUs (Intel Xeon), summing to 6.0 min.", "Our DFT code, r²SCAN single point with band energies (24 atoms, 36 k-points, bands at 13 k-points): 63 s on 4 vCPUs (Intel Xeon).", "Its runs, timed or not, include those on the perfect crystal, and any on an element, but not those behind its hull of competing phases."]}}